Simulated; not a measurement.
{"material": "amorphous SiO₂/largely crystalline HfO₂ with an oxide layer of 75% Tl and 25% La", "family": "dipole layers between amorphous silica and largely crystalline hafnia", "design": {"dopant": "Tl", "codopant": "La", "share": 25}, "added_cations_1e14_per_cm2": {"La": 1.81, "Tl": 5.44}, "method": "Learned potentials made this structure. NEP89 quenched the two films, and PET-MAD relaxed them, and then, with every mass set to 25 u, melted the middle of the stack at 5000 K, held it at 3200 K for 4.5 ps, cooled it to 1400 K in 9 ps and then to 100 K, and relaxed it. r²SCAN at 500 eV (PAW, Γ point, dipole correction) then relaxed it for up to 12 steps, towards 0.12 eV/Å. Atoms tagged 0 stayed where the potentials put them, and those tagged 2 moved as one body. The undoped stacks' and crystalline oxides' values were calculated beforehand in the DFT code, with the same PAW files. A threshold shift is the vacuum step of a blank, which is the same stack with a layer of HfO₂, less this stack's.", "check_against_measurements": "This method missed its check: for six elements, differences between mean shifts were 0.32 V off, where 0.25 was allowed and predicting no change gives 0.44. That supports a large change's direction, and not its size. The other quantities are unchecked. No measured shift was compared for Tl.", "limits": "There is no silicon channel, gate metal or fixed charge, and the layer was put at the interface by hand. The potentials have no explicit long-range electrostatics. PET-MAD's energies favour large dipoles more than r²SCAN's do, so it probably exaggerates differences between layers. The slab's free faces can set its gap. The melt's height is fixed by an assumed volume for each oxide, which the added thickness mostly repeats.", "note": "This is one small glass. Its step scatters from glass to glass by 0.6 to 1.2 V, depending on the layer, so only the mean of many is a prediction. A state's shares are as the DFT code divides it among the atoms, and another division would give other shares.", "zero_of_the_shifts": "The blank only adds HfO₂ to HfO₂, which should shift nothing, yet its vacuum step lies 0.26 ± 0.05 V from that of the stack with no layer, for an unknown cause. So the zero of these shifts is unsure by about that much, and those from the blank were mostly more negative than the measured ones.", "threshold_shift_of_all_cells_V": {"mean": -1.09, "standard_error": 0.087, "cells": 125, "mean_from_the_stack_with_no_layer": -0.82}, "r2SCAN": {"vacuum_step_hafnia_less_silica_eV": -0.418, "slab_gap_eV": 2.396, "highest_filled_state_shares": {"O": 0.75, "Si": 0.0, "Hf": 0.04, "Tl": 0.21, "La": 0.0}, "lowest_empty_state_shares": {"O": 0.26, "Si": 0.0, "Hf": 0.05, "Tl": 0.68, "La": 0.01}, "threshold_shift_V": -1.242, "largest_force_left_eV_per_angstrom": 0.079, "dopants": {"La": {"effective_coordination_number": 3.92, "oxygen_bond_angstrom": 2.333, "share_of_its_oxygens_on_Si": 0.38, "share_of_its_oxygens_on_Hf": 0.62}, "Tl": {"effective_coordination_number": 2.95, "oxygen_bond_angstrom": 2.589, "share_of_its_oxygens_on_Si": 0.41, "share_of_its_oxygens_on_Hf": 0.59}}, "Si_O_Si_bridges": 45, "oxygens_on_one_Si": 6, "O_O_bonds": 0}, "structure_from_the_learned_potentials": {"cell_angstrom": [10.5, 10.5, 29.0], "elements": "O O O O O O Si O O O O Si O Si O O O O O O Si Si O O O Si O O Si Si O O Si O O O Si Si O O O Si O Si O Si O O O O O Si Si Si O O Si Si O Si O Si O Si O O O Si O O O Si O Hf Hf O O Hf O Hf Hf O O Hf O O Hf O O O O O Hf Hf Hf O O O O O O Hf O Hf O O O Hf O Hf O Hf Hf Hf O O Hf O O O O O O Hf O O O O O O O O Hf O O O Hf Hf O O Hf Hf O O O Tl O O La Tl O Tl O La O Tl Tl Tl", "tags": "01110010100100101010101110010100001011001011010001100111001001001101110112221122112222222111111122212222122211122111112121111222112112212122211111111111111111", "positions_angstrom": [[5.513, 0.102, 5.43], [9.827, 0.526, 9.699], [0.191, 7.246, 13.416], [6.524, 6.936, 10.019], [1.048, 9.253, 6.194], [4.401, 6.578, 8.318], [4.292, 3.793, 9.502], [0.268, 1.223, 5.389], [6.111, 1.679, 12.385], [9.171, 1.807, 7.375], [7.974, 6.078, 5.261], [4.614, 2.232, 12.142], [6.774, 4.021, 6.239], [9.333, 6.546, 8.003], [8.193, 0.43, 11.717], [2.059, 8.61, 8.508], [8.226, 8.936, 9.964], [5.366, 3.629, 8.321], [9.205, 6.546, 9.606], [2.837, 3.448, 8.881], [5.274, 7.601, 9.223], [8.251, 4.642, 6.04], [4.088, 5.181, 10.364], [8.333, 7.156, 11.979], [4.246, 3.462, 13.12], [6.03, 10.327, 8.444], [4.247, 4.987, 6.276], [6.256, 0.346, 9.961], [10.263, 1.562, 8.528], [2.614, 8.462, 10.014], [8.074, 7.434, 7.448], [4.642, 2.486, 6.022], [9.298, 1.867, 5.755], [9.106, 3.44, 5.318], [10.063, 9.12, 11.721], [2.879, 0.58, 5.929], [6.566, 0.283, 11.588], [2.746, 5.663, 11.158], [4.71, 0.629, 7.904], [7.489, 8.835, 5.334], [7.855, 2.186, 18.817], [4.408, 0.924, 6.314], [2.062, 7.084, 10.727], [2.138, 0.616, 11.827], [7.22, 0.104, 7.391], [3.492, 4.73, 13.871], [5.75, 8.758, 8.207], [9.016, 5.047, 7.429], [2.831, 7.26, 6.373], [1.713, 1.857, 10.886], [2.225, 9.721, 10.944], [1.318, 0.357, 6.31], [1.547, 7.996, 7.1], [1.606, 3.19, 9.959], [3.241, 5.925, 12.703], [1.64, 4.488, 10.956], [7.268, 7.373, 6.015], [4.265, 6.544, 6.696], [5.924, 9.508, 12.24], [5.257, 3.793, 6.708], [1.049, 0.831, 7.846], [9.424, 8.063, 12.863], [5.643, 7.14, 6.054], [7.098, 10.354, 5.779], [4.608, 2.694, 10.613], [4.212, 8.302, 10.215], [0.276, 7.023, 7.383], [9.131, 10.043, 10.749], [4.566, 5.216, 14.972], [0.22, 2.99, 9.162], [8.124, 0.929, 5.117], [8.044, 7.377, 10.39], [1.977, 3.167, 16.701], [0.466, 1.848, 23.452], [0.466, 7.103, 23.45], [5.719, 3.002, 23.874], [9.206, 10.138, 20.172], [7.183, 0.511, 19.678], [9.22, 8.253, 23.875], [9.217, 9.688, 22.346], [9.215, 3.589, 18.228], [2.264, 6.293, 16.571], [2.211, 8.251, 23.876], [7.466, 7.105, 23.455], [7.466, 0.599, 21.866], [3.965, 0.599, 21.864], [2.216, 4.438, 22.354], [5.717, 8.253, 23.883], [9.217, 5.811, 23.824], [6.046, 4.524, 20.273], [9.6, 3.979, 16.251], [1.966, 4.633, 20.249], [5.924, 3.162, 18.857], [3.975, 0.795, 19.75], [7.387, 6.016, 19.652], [9.208, 7.247, 20.141], [7.47, 3.325, 22.059], [3.966, 5.85, 21.868], [0.469, 5.842, 21.871], [4.1, 3.86, 18.256], [0.468, 3.316, 22.061], [3.966, 7.101, 23.455], [5.713, 0.561, 23.82], [2.215, 9.686, 22.345], [2.34, 1.957, 20.378], [0.466, 8.566, 22.052], [2.219, 5.809, 23.825], [5.718, 4.442, 22.349], [3.764, 8.351, 17.881], [2.105, 3.225, 18.785], [5.418, 9.663, 20.17], [5.716, 9.69, 22.351], [9.22, 4.44, 22.353], [9.148, 8.593, 18.669], [0.594, 4.679, 18.204], [9.149, 4.693, 19.98], [1.732, 8.182, 17.404], [2.518, 9.748, 20.231], [2.214, 2.998, 23.882], [1.992, 4.432, 14.334], [3.967, 3.324, 22.064], [5.407, 1.105, 18.169], [7.681, 9.889, 18.109], [3.945, 7.995, 19.897], [1.756, 8.98, 15.595], [9.215, 0.558, 23.819], [3.967, 8.573, 22.066], [0.466, 0.592, 21.867], [10.45, 7.179, 17.765], [7.691, 7.24, 18.034], [7.465, 5.852, 21.871], [0.113, 2.209, 18.83], [0.84, 0.549, 19.668], [9.217, 3.001, 23.879], [5.714, 5.811, 23.823], [0.459, 9.63, 18.236], [7.467, 1.855, 23.448], [0.483, 6.039, 19.743], [7.465, 8.573, 22.064], [2.215, 0.556, 23.817], [3.965, 1.851, 23.45], [1.028, 4.684, 16.095], [2.106, 7.22, 19.457], [5.408, 6.818, 19.399], [5.648, 1.893, 20.402], [6.259, 7.944, 13.788], [3.633, 0.978, 12.356], [7.248, 4.586, 17.994], [2.072, 8.39, 13.532], [9.793, 0.394, 14.747], [8.623, 8.81, 14.032], [8.56, 6.5, 15.97], [1.336, 0.18, 13.136], [4.484, 5.988, 17.235], [2.55, 1.031, 18.236], [3.074, 1.155, 15.879], [5.829, 9.811, 16.638], [6.926, 4.06, 14.297]]}, "structure_after_r2SCAN": {"cell_angstrom": [10.5, 10.5, 29.0], "elements": "O O O O O O Si O O O O Si O Si O O O O O O Si Si O O O Si O O Si Si O O Si O O O Si Si O O O Si O Si O Si O O O O O Si Si Si O O Si Si O Si O Si O Si O O O Si O O O Si O Hf Hf O O Hf O Hf Hf O O Hf O O Hf O O O O O Hf Hf Hf O O O O O O Hf O Hf O O O Hf O Hf O Hf Hf Hf O O Hf O O O O O O Hf O O O O O O O O Hf O O O Hf Hf O O Hf Hf O O O Tl O O La Tl O Tl O La O Tl Tl Tl", "tags": "01110010100100101010101110010100001011001011010001100111001001001101110112221122112222222111111122212222122211122111112121111222112112212122211111111111111111", "positions_angstrom": [[5.513, 0.102, 5.43], [9.829, 0.517, 9.682], [0.214, 7.177, 13.314], [6.53, 6.927, 9.997], [1.048, 9.253, 6.194], [4.401, 6.578, 8.318], [4.295, 3.773, 9.508], [0.268, 1.223, 5.389], [6.115, 1.627, 12.394], [9.171, 1.807, 7.375], [7.974, 6.078, 5.261], [4.626, 2.18, 12.116], [6.774, 4.021, 6.239], [9.333, 6.546, 8.003], [8.208, 0.438, 11.691], [2.059, 8.61, 8.508], [8.238, 8.934, 9.94], [5.366, 3.629, 8.321], [9.206, 6.541, 9.601], [2.837, 3.448, 8.881], [5.275, 7.603, 9.225], [8.251, 4.642, 6.04], [4.094, 5.162, 10.368], [8.321, 7.152, 11.961], [4.222, 3.394, 13.086], [6.03, 10.327, 8.444], [4.247, 4.987, 6.276], [6.263, 0.349, 9.949], [10.263, 1.562, 8.528], [2.614, 8.448, 10.015], [8.074, 7.434, 7.448], [4.642, 2.486, 6.022], [9.298, 1.867, 5.755], [9.106, 3.44, 5.318], [10.053, 9.105, 11.714], [2.879, 0.58, 5.929], [6.59, 0.257, 11.573], [2.747, 5.632, 11.16], [4.71, 0.629, 7.904], [7.489, 8.835, 5.334], [7.742, 1.901, 18.709], [4.408, 0.924, 6.314], [2.085, 7.057, 10.712], [2.141, 0.581, 11.83], [7.22, 0.104, 7.391], [3.467, 4.637, 13.851], [5.75, 8.758, 8.207], [9.016, 5.047, 7.429], [2.831, 7.26, 6.373], [1.711, 1.838, 10.897], [2.194, 9.7, 10.923], [1.318, 0.357, 6.31], [1.547, 7.996, 7.1], [1.612, 3.166, 9.966], [3.216, 5.864, 12.714], [1.634, 4.469, 10.952], [7.268, 7.373, 6.015], [4.265, 6.544, 6.696], [5.997, 9.444, 12.183], [5.257, 3.793, 6.708], [1.049, 0.831, 7.846], [9.437, 8.029, 12.847], [5.643, 7.14, 6.054], [7.098, 10.354, 5.779], [4.641, 2.663, 10.593], [4.214, 8.308, 10.211], [0.276, 7.023, 7.383], [9.14, 10.035, 10.744], [4.524, 5.099, 14.968], [0.225, 2.985, 9.16], [8.124, 0.929, 5.117], [8.045, 7.382, 10.379], [1.84, 2.878, 16.589], [0.359, 1.584, 23.37], [0.36, 6.839, 23.368], [5.612, 2.737, 23.792], [9.097, 9.872, 20.097], [7.093, 0.238, 19.612], [9.113, 7.988, 23.793], [9.11, 9.424, 22.264], [9.113, 3.304, 18.142], [2.158, 6.028, 16.558], [2.104, 7.986, 23.794], [7.359, 6.84, 23.373], [7.359, 0.335, 21.784], [3.859, 0.334, 21.782], [2.11, 4.173, 22.272], [5.61, 7.988, 23.801], [9.11, 5.546, 23.742], [5.949, 4.241, 20.18], [9.477, 3.724, 16.158], [1.851, 4.351, 20.158], [5.813, 2.878, 18.77], [3.868, 0.509, 19.66], [7.282, 5.738, 19.584], [9.096, 6.978, 20.083], [7.363, 3.061, 21.977], [3.859, 5.586, 21.786], [0.362, 5.577, 21.789], [3.983, 3.566, 18.161], [0.361, 3.052, 21.979], [3.859, 6.837, 23.373], [5.606, 0.297, 23.738], [2.108, 9.422, 22.263], [2.229, 1.682, 20.282], [0.359, 8.301, 21.97], [2.112, 5.544, 23.743], [5.611, 4.177, 22.267], [3.666, 8.071, 17.85], [1.997, 2.945, 18.69], [5.314, 9.399, 20.086], [5.609, 9.425, 22.269], [9.113, 4.175, 22.27], [9.048, 8.307, 18.608], [0.48, 4.4, 18.106], [9.041, 4.415, 19.878], [1.641, 7.897, 17.372], [2.414, 9.477, 20.146], [2.107, 2.734, 23.8], [1.968, 4.285, 14.283], [3.86, 3.06, 21.982], [5.274, 0.853, 18.047], [7.576, 9.602, 18.042], [3.84, 7.705, 19.87], [1.666, 8.8, 15.6], [9.108, 0.294, 23.737], [3.86, 8.308, 21.984], [0.359, 0.328, 21.785], [10.348, 6.9, 17.707], [7.596, 6.946, 17.957], [7.358, 5.587, 21.789], [0.004, 1.926, 18.73], [0.724, 0.279, 19.594], [9.11, 2.736, 23.797], [5.608, 5.546, 23.741], [0.35, 9.347, 18.179], [7.36, 1.591, 23.366], [0.38, 5.753, 19.662], [7.359, 8.308, 21.982], [2.108, 0.292, 23.735], [3.858, 1.587, 23.368], [0.925, 4.425, 16.014], [1.993, 6.95, 19.42], [5.337, 6.571, 19.372], [5.552, 1.605, 20.305], [6.258, 7.806, 13.679], [3.661, 0.911, 12.286], [7.105, 4.3, 17.865], [2.078, 8.323, 13.514], [10.02, 0.096, 15.119], [8.661, 8.717, 14.063], [8.403, 6.254, 15.867], [1.37, 0.137, 13.151], [4.411, 5.73, 17.204], [2.442, 0.761, 18.144], [3.167, 0.993, 15.877], [5.741, 9.45, 16.612], [6.865, 3.348, 14.83]]}, "run_times": ["melt and quench of 2 cells with the learned potential PET-MAD, 64 runs (158 atoms): 2,806 to 4,915 s each on 4 vCPUs (AMD EPYC, Intel Xeon).", "r²SCAN relaxation, 125 runs (158 atoms): 82 to 870 s each on 16 vCPUs (AMD EPYC, Intel Xeon).", "HSE06 single point, 4 runs (158 atoms): 416 to 994 s each on 16 vCPUs (AMD EPYC, Intel Xeon)."]}